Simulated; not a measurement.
{"formula": "Mg2Ga2Se3S2", "space_group": "P-3m1", "property": "dielectric response", "method": {"name": "r²SCAN perturbation theory for the field, and r²SCAN+rVV10 finite displacements for the vibrations, at 0 K", "program": "dft", "known_error": "In our tests against measurements, in r²SCAN, electronic permittivities of main-group and closed-shell compounds were typically 4% too high (65 crystals), and static ones under 20 were 4% off (85, mostly measured at room temperature)."}, "notes": ["In our tests on crystals that have gaps under 1.5 eV and no Pb or Bi, the electronic permittivity was up to 40% off.", "The indices and the reflectance, at normal incidence, hold well below the gap and above the vibrations, and the polarisability is by Clausius and Mossotti's relation. A single permittivity is a mean over directions, and the single index and the reflectance follow from the mean electronic permittivity. The principal indices are listed lowest first, and the birefringence is their spread.", "Tensors have x along a and y in the plane of a and b, and a Born tensor is that of the atom at its site's listed position, with a row for each direction of the field. An element's sites are numbered in the structure's order.", "The listed frequencies are harmonic, at Γ and transverse, with each degenerate set given once. Stability away from Γ wasn't calculated.", "The remaining notes are on the crystal's structure and ground state.", "The gap in r²SCAN+rVV10 is typically 20 to 30% too narrow, by our tests."], "caution": "Some of these results are doubtful; see the notes after them.", "values": {"static_permittivity": 10.2, "electronic_permittivity": 5.84, "ionic_permittivity": 4.35, "refractive_index": 2.42, "principal_refractive_indices": [2.361, 2.444, 2.444], "birefringence": 0.083, "reflectance_below_the_gap": 0.172, "electronic_polarisability_Å3_per_formula_unit": 29.2, "static_permittivity_tensor": [[11.5, 0, 0], [0, 11.5, 0], [0, 0, 7.64]], "electronic_permittivity_tensor": [[5.97, 0, 0], [0, 5.97, 0], [0, 0, 5.58]], "born_charges_e": [{"site": "Mg", "mean": 2.27, "tensor": [[2.34, 0, 0], [0, 2.34, 0], [0, 0, 2.12]]}, {"site": "Ga", "mean": 2.52, "tensor": [[2.76, 0, 0], [0, 2.76, 0], [0, 0, 2.02]]}, {"site": "Se1", "mean": -2.38, "tensor": [[-2.48, 0, 0], [0, -2.48, 0], [0, 0, -2.18]]}, {"site": "Se2", "mean": -1.82, "tensor": [[-2.33, 0, 0], [0, -2.33, 0], [0, 0, -0.81]]}, {"site": "S", "mean": -1.78, "tensor": [[-1.54, 0, 0], [0, -1.54, 0], [0, 0, -2.24]]}], "infrared_active_frequencies_cm-1": [51, 124, 134, 202, 220, 260, 299, 426], "permittivity_that_each_adds": [0.31, 0.39, 0.0, 1.34, 0.2, 1.62, 0.27, 0.21], "other_optical_frequencies_cm-1": [35, 74, 101, 202, 221, 263, 322, 454], "highest_polar_longitudinal_frequency_cm-1": 454}, "structure": {"cell": {"a": 3.82, "c": 15.666}, "sites": [["Mg", "2d", "1/3", "2/3", 0.1025], ["Ga", "2d", "1/3", "2/3", 0.6757], ["Se", "1a", 0, 0, 0], ["Se", "2d", "1/3", "2/3", 0.3948], ["S", "2d", "1/3", "2/3", 0.8153]], "relaxed_in": "r²SCAN+rVV10", "starting_structure": "a calculated one, made by putting other elements into a structure from the Materials Project or the Crystallography Open Database and relaxing it with the learned potential PET-OMat"}, "ground_state": {"method": "r²SCAN+rVV10", "program": "dft", "energy_above_hull_meV_per_atom": 4, "magnetic_order": "none"}, "notes_on_the_results": {"notes": ["The least direct gap is only 1.17 eV in r²SCAN+rVV10, whose gaps are usually too narrow, so the electronic permittivity and the figures that grow with it may be too large. In our tests r²SCAN's ε∞ was 7% above measurement in GaAs, but 29% in Cu₂O, whose band edge has d states.", "Of the 4.35 that the ions add to the mean permittivity, 1.62 comes from the vibration at 260 cm⁻¹ (kinetic energy 62% Mg and 36% S), 1.34 from that at 202 cm⁻¹ (52% Ga and 48% Se) and 0.39 from that at 124 cm⁻¹ (49% Se, 38% S and 13% Mg). The lowest vibration that adds 0.1 or more is at 51 cm⁻¹ (53% Se, 19% Ga, 16% Mg and 13% S), and adds 0.31. The polar vibrations' mean frequency, weighted by what each adds and taken over inverse squares, is 144 cm⁻¹.", "The lowest optical vibration's kinetic energy is 50% Se and 47% Ga, and the highest one's 69% S and 24% Ga.", "The structure's symmetry forbids piezoelectricity."]}, "run_times": {"this_property": ["r²SCAN+rVV10 finite-difference Γ-point phonons with their ground state (9 atoms, 144 k-points): 38 s on 16 vCPUs (AMD EPYC).", "r²SCAN DFPT permittivity and Born charges with their ground state (9 atoms, 144 k-points, 432-point k-mesh for the density and further k-points of its own for the field's response): 44 s on 16 vCPUs (AMD EPYC).", "Together these used 22 vCPU-minutes."]}}